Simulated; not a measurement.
{"formula": "ZnNi2O4", "space_group": "Cm", "property": "refractive index and optical absorption", "method": {"name": "r²SCAN+U by independent particles, moved to HSE06's gap, without excitons, local fields, phonons or spin–orbit coupling", "program": "dft", "known_error": "We have no test on magnets, and in our tests on 54 other crystals with direct gaps over 1.2 eV, it missed the refractive index measured below the gap by 3% on average."}, "notes": ["HSE06 can hold up moments and open a false gap in a compound that is really a metal, as many with one d electron or a mixed valence are.", "The onsets share the error of HSE06's gap. In our tests on 44 magnetic insulators of 3d metals, HSE06 missed the measured gap, mostly an edge of absorption, by 0.7 eV on average, and was usually too wide.", "Coordinates of k are in the reciprocal axes of the conventional cell.", "The remaining notes are on the crystal's structure and ground state.", "In our tests on oxides of divalent Mn or Ni, the gap in r²SCAN with a U was mostly too narrow, by up to 1.8 eV.", "r²SCAN+U can choose the wrong magnetic order, or give one to a crystal that really has none.", "With a U, an order of the d orbitals can distort a crystal far more than it really does."], "caution": "Some of these results are doubtful; see the notes after them.", "structure": {"cell": {"a": 10.026, "b": 5.784, "c": 14.337, "beta": 90.94}, "sites": [["Zn", "2a", 0, 0, 0], ["Zn", "2a", 0.0044, 0, 0.6166], ["Zn", "2a", 0.0142, 0, 0.2361], ["Zn", "2a", 0.3312, 0, 0.666], ["Zn", "2a", 0.6644, 0, 0.3338], ["Zn", "2a", 0.6727, 0, 0.9516], ["Ni", "2a", 0.1714, 0, 0.4496], ["Ni", "2a", 0.3392, 0, 0.2844], ["Ni", "2a", 0.3441, 0, 0.9043], ["Ni", "2a", 0.5077, 0, 0.1195], ["Ni", "2a", 0.6755, 0, 0.5702], ["Ni", "2a", 0.8398, 0, 0.7846], ["Ni", "4b", 0.0886, 0.2501, 0.7844], ["Ni", "4b", 0.2575, 0.2501, 0.119], ["Ni", "4b", 0.4204, 0.25, 0.45], ["O", "2a", 0.0176, 0, 0.3721], ["O", "2a", 0.153, 0, 0.7148], ["O", "2a", 0.1935, 0, 0.1876], ["O", "2a", 0.3245, 0, 0.5288], ["O", "2a", 0.3571, 0, 0.0399], ["O", "2a", 0.4848, 0, 0.3808], ["O", "2a", 0.5228, 0, 0.8546], ["O", "2a", 0.6611, 0, 0.1973], ["O", "2a", 0.6886, 0, 0.7058], ["O", "2a", 0.8221, 0, 0.05], ["O", "2a", 0.8538, 0, 0.5198], ["O", "2a", 0.9934, 0, 0.8635], ["O", "4b", 0.0847, 0.2288, 0.5202], ["O", "4b", 0.095, 0.273, 0.048], ["O", "4b", 0.2526, 0.2715, 0.8549], ["O", "4b", 0.2589, 0.2237, 0.3776], ["O", "4b", 0.4194, 0.2239, 0.1908], ["O", "4b", 0.4266, 0.2731, 0.7131]], "relaxed_in": "r²SCAN+U (U = 2.4 eV on Ni)", "starting_structure": "a calculated one from the Materials Project"}, "values": {"refractive_index_at_long_wavelengths": 2.82, "electronic_permittivity": 7.93, "refractive_index_at_589_nm": 3.2, "refractive_index_at_589_nm_by_polarisation": {"at 15° from c": 2.98, "along b": 3.22, "at 16° from a": 3.4}, "birefringence_at_long_wavelengths": 0.175, "birefringence_at_589_nm": 0.425, "abbe_number": null, "onset_of_direct_absorption_at_1_per_μm_eV": 1.59, "onset_above_band_gap_eV": 0.39, "onset_of_direct_absorption_at_10_per_μm_eV": 1.8, "direct_absorption_at_589_nm_per_μm": 19, "efficiency_of_an_ideal_solar_cell_0.5_μm_thick_by_direct_absorption_percent": 22.9}, "ground_state": {"method": "r²SCAN+U", "program": "dft", "energy_above_hull_meV_per_atom": 44, "magnetic_order": "ferrimagnetic"}, "notes_on_the_results": {"notes": ["Every transition is moved up by 1.09 eV, which makes the least direct gap 1.40 eV, as in HSE06. The band gap in HSE06 is 1.20 eV, and without phonons nothing is absorbed between the two.", "The transition across r²SCAN+U's least direct gap, at the zone-boundary point k = (0.5, 0.5, 0), is forbidden or nearly so: its Kane energy 2|p|²/m is under 0.01 eV. The first transition at that point whose mean Kane energy is 1 eV or more lies 2.39 eV higher.", "Some polarisation reaches 1 per μm at 1.54 eV, and at 1.65 eV all of them do, a spread of 0.11 eV. The first polarisation lies at 45° from a and the last at 24° from a, 69° apart.", "Up to 8 eV, the mean ε₂, smoothed by 0.1 eV, has peaks of 6.3 at 2.3 eV and 7.1 at 3.2 eV.", "Light of 589 nm lies above the direct gap, so the index there is the real part of a complex one, which we haven't tested and which can change fast with the wavelength. The mean index doesn't rise from 656 nm to 486, where it is 3.54 and 2.89, so it has no Abbe number.", "Sunlight (AM1.5G) offers 40.1 mA/cm² above the band gap of 1.20 eV, of which a film 500 nm thick on a mirror, with no reflection at its front, absorbs 27.8 by direct transitions. With only the radiative loss of a perfect absorber with that gap, a film's efficiency would be 22.9%. That is as uncertain as the absorption near the edge.", "The shift exceeds the gap that it corrects, so the strength of the absorption near the edge is uncertain. Where that absorption is strong, the index is uncertain too, even at long wavelengths. In a magnet one shift for all transitions is crude, and those within an ion's own shell, which colour many such crystals, are missing.", "The remaining notes are on the crystal's structure and ground state.", "The crystal's relaxation began in space group P3m1 with 42 atoms in the primitive cell, and didn't keep that symmetry.", "The crystal lies 44 meV per atom above another structure of this formula, one from the Materials Project in space group I4_1/a."]}, "run_times": {"this_property": ["HSE06 single point with band energies (42 atoms, 24 k-points, bands at 4 k-points, spin-polarised): 4.2 min on 32 vCPUs (Intel Xeon).", "r²SCAN+U single point with independent-particle optics (42 atoms, 120 k-points, 60-point k-mesh for the optics, 380 bands, k·p interpolation between the k-points, spin-polarised): 4.2 min on 16 vCPUs (AMD EPYC).", "r²SCAN+U single point with independent-particle optics (42 atoms, 120 k-points, 1 k-point for the optics, 107 empty bands, spin-polarised): 7.2 min on 16 vCPUs (AMD EPYC).", "Together these used 5.3 vCPU-hours."]}}